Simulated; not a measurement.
{"film": "amorphous In–Zn oxide (In:Zn = 2:1)", "defect": "one added H", "method": "Plane-wave PAW DFT in VASP 6.6.1, with the potentials In_d, Ga_d_GW, Zn, O and H, at 450 eV, in a periodic amorphous cell of about 72 metal atoms, made self-consistent at the one k-point (¼, ¼, ¼). Each run begins with a rough one in PBEsol, which in a charged cell gives a BRMIX warning, as it starts from neutral atoms. Every run is a single point at a structure that r²SCAN relaxed in our DFT code, in a cell that a learned potential had quenched. A defect's structure is a minimum from a search about one site. It needn't be the lowest there, nor its charge the stable one. The cell has one defect for about 100 O, and a uniform background cancels any charge. Its O are matched to the perfect film's by the least movement, which also names any vacant site, and a distance from the defect is from the nearest of that site and its H. r²SCAN and LAK are meta-GGAs, and HSE06 is a screened hybrid. A shift is a core electron's binding energy, as XPS sees it, less its element's mean in the perfect cell. An initial-state shift has no hole, and is that of the depth of r²SCAN's 1s level, for the metals too. A shift with the hole comes from the cost in total energy of taking an electron from one atom's O 1s, In 3d, Ga 2p or Zn 2p shell and out of the cell, while the valence electrons relax, without spin, and the atoms and the other core electrons are held. That cost less the 1s level's depth is set against its mean over eight O, or two atoms of that metal, drawn at random from the perfect cell, and the difference is added to the initial-state shift. A defect's cell is aligned with the perfect one on the levels of the half of the atoms that lie furthest from the defect. The atoms described are any hydroxyl's O, the nearest metal to any H on metal and, where electrons are trapped, the nearby metal or pair of metals whose spheres gain most s electrons in r²SCAN. Beside an H, those must also match the metals that hold the electrons in our DFT code. If that leaves no O or no metal, the most changed one is added, which is that within 4 Å whose 1s level the defect moves most, up or down. In, Ga and Zn count as bonded to O within 2.65, 2.35 and 2.5 Å, and to H within 2.45, 2.2 and 2.25, and H to O within 1.3.", "film's_making": "The film is modelled by 8 cubic, periodic and stoichiometric cells of 168 atoms, with no surface and no hydrogen of their own. A learned potential cooled each from a melt, at 30 K/ps from 1,900 to 700 K, at no pressure. Most compositions were cooled more slowly, but those like this one then tend to crystallise. r²SCAN relaxed the cells to zero pressure, though a cube keeps a shear stress of about 1 GPa, and aged them: it put a vacancy (neutral, and +2) or a proton at each O, or a hydride beside each metal atom, relaxed, undid that and relaxed again, and kept any form that was over 0.04 eV lower with no O–O or metal–metal bond. A wider search can still find lower ones. A sputtered or ALD film isn't made so, and its structure may differ.", "known_errors": "An initial-state shift can have the wrong sign beside a defect: in our first 450 or so defects, r²SCAN's hole added 0.4 to 1.0 eV at a hydroxyl, and took 0.3 to 1.0 eV from a metal with trapped electrons, 0.2 ± 0.1 from a hydride's metal and 0.1 ± 0.2 from an O beside a vacancy. Beside a charged defect that was alone, with no free carriers, the shifts would be roughly 0.2 eV higher for each positive charge and lower for each negative one, which can be 100% of them, and that isn't added. The few drawn atoms leave the zero of the shifts with a hole unsure by about 0.04 eV, or 8% of a shift of 0.5 eV. In five defects' cells, a cutoff of 600 eV or four k-points moved r²SCAN's shifts by at most 0.01 eV, or 2% of their mean size. Between gases, such shifts were within about 5% of those of PySCF with all electrons, though each metal had only two or three gases. No larger cell was tried, and no second code has repeated a film.", "lab_check": "Against hydroxyls' measured O 1s shifts in eight crystalline hydroxides and oxyhydroxides, r²SCAN's were 14% (0.16 eV) off on average, mostly too small, which passes our bar of 25%. LAK's and HSE06's were 12% off. In amorphous InGaZnO₄, ZnGa₂O₄ and ZnAl₂O₄, seven separations of O 1s from a metal's line, less the same in that metal's own oxide, were 92% (0.23 eV) off in r²SCAN, which misses that bar, though the sources themselves scatter by 0.1 to 0.3 eV. The shifts of metal–metal bonds in GaSe and InSe had the right sign and were 33% too small, but are too few for a test. No shift at a vacancy or a hydride was checked.", "series": "XPS shifts: added H atoms in amorphous In–Zn oxide (In:Zn = 2:1)", "cell": {"name": "cell 2, site 156", "atoms_with_no_defect": "In48 Zn24 O96", "side_Å": 13.0, "film's_density_g/cm³": 6.48}, "charge": "−1", "hydrogen_is": "a hydroxyl", "atoms_within_4_Å_of_the_defect_or_described_below,_by_their_numbers_in_this_cell,_xyz_in_Å": "H 168: 0.00 0.00 0.00; O 143: 0.69 -0.68 -0.17; O 104: -0.86 1.68 0.37; Zn 48: 0.75 1.51 1.38; In 21: 0.78 -0.74 -2.33; O 163: 1.00 1.45 -2.15; Zn 53: -0.55 2.54 -1.37; In 33: -1.23 -2.32 1.57; In 43: 2.93 -0.85 0.36; O 156: 2.41 0.34 2.08; O 88: -1.21 -0.89 -2.95; O 149: -1.98 -0.80 2.72; O 115: 2.13 2.64 0.72; In 44: 0.71 -3.42 0.03; Zn 50: 2.58 2.22 -1.17; O 164: 0.33 -2.98 -2.01; O 158: -2.62 -2.50 -0.27; O 72: 2.81 -1.33 -1.88; Zn 71: -2.25 2.60 1.34; O 134: 0.26 1.75 3.34; O 150: 2.60 -2.92 0.72; In 19: -1.81 -2.78 -2.21", "about_this_form": ["This form is a minimum in r²SCAN, but not in HSE06. Relaxing it in HSE06 in our DFT code led to another structure, with a move of 1.0 Å and a formation energy about 0.1 eV lower. All values here, HSE06's included, are at r²SCAN's structure.", "In r²SCAN this form's highest filled level lies over the conduction edge or within 0.3 eV of it, so in a larger cell the band may take its electrons.", "Its H is bonded as at charge +1, and metals nearby trap the two further electrons. Except in Ga-rich films with no In, such forms nearly always lie over their site's form at +1 in HSE06, even with the Fermi level at the conduction edge.", "The film doesn't go back once this defect is undone, so its changes include a lasting rearrangement."], "atoms": [{"line": "O 1s of atom 143", "is": "a hydroxyl's O", "neighbours_(and_how_many_O_each_metal_has)": "In at 2.16 Å (6 O), In at 2.30 Å (6 O); H at 0.984 Å", "from_the_defect_Å": 0.98, "in_the_perfect_film": "In at 2.19 Å (5 O), In at 2.21 Å (6 O), In at 2.21 Å (6 O), In at 2.22 Å (6 O)", "moved_from_there_Å": 0.39, "initial-state_shift_in_r²SCAN_eV": 0.57, "of_which_the_change_from_the_perfect_film_eV": 0.42, "shift_with_the_hole_eV": {"r²SCAN": 1.18, "LAK": 1.31, "HSE06": 1.17}}, {"line": "In 3d of atom 33", "is": "a metal with a share of the trapped electrons", "neighbours": "O at 2.04, 2.18 and 2.31 Å; nearest metal In at 2.71 Å", "from_the_defect_Å": 3.06, "in_the_perfect_film": "O at 2.14, 2.14, 2.15, 2.17, 2.21 and 2.47 Å; nearest metal Zn at 3.15 Å", "moved_from_there_Å": 2.09, "s_electrons_gained_in_r²SCAN": 0.21, "initial-state_shift_in_r²SCAN_eV": 0.47, "of_which_the_change_from_the_perfect_film_eV": 0.5, "shift_with_the_hole_eV": {"r²SCAN": -0.11, "LAK": -0.15, "HSE06": -0.13}}, {"line": "In 3d of atom 44", "is": "a metal with a share of the trapped electrons", "neighbours": "O at 2.08, 2.13 and 2.13 Å; nearest metal In at 2.71 Å", "from_the_defect_Å": 3.49, "in_the_perfect_film": "O at 2.09, 2.12, 2.18, 2.19 and 2.21 Å; nearest metal Zn at 3.13 Å", "moved_from_there_Å": 0.26, "s_electrons_gained_in_r²SCAN": 0.1, "initial-state_shift_in_r²SCAN_eV": 0.49, "of_which_the_change_from_the_perfect_film_eV": 0.0, "shift_with_the_hole_eV": {"r²SCAN": -0.01, "LAK": -0.06, "HSE06": -0.04}}], "other_atoms_within_4_Å": {"columns": "the atom (and its neighbours), its distance from the defect in Å, its initial-state shift in r²SCAN, and the change in that from the perfect film, in eV", "rows": ["O 104 (Zn3, was InZn3) 1.92 -0.28 -0.53", "Zn 48 (4 O) 2.18 0.19 0.11", "In 21 (6 O) 2.57 -0.07 -0.08", "O 163 (In2Zn2) 2.78 -0.01 0.04", "Zn 53 (4 O, was 5 O) 2.94 -0.39 -0.21", "In 43 (6 O) 3.07 0.18 0.12", "O 156 (In3Zn) 3.20 0.08 0.05", "O 88 (In3Zn) 3.31 0.04 -0.24", "O 149 (In2Zn2) 3.46 0.27 0.19", "O 115 (InZn3) 3.47 -0.35 0.10", "Zn 50 (5 O) 3.60 -0.04 0.18", "O 164 (In3Zn) 3.61 0.59 0.04", "O 158 (In3Zn, was In4) 3.63 0.05 -0.14", "O 72 (In3Zn) 3.63 0.38 0.04", "Zn 71 (4 O) 3.70 -0.24 -0.22", "O 134 (In2Zn2) 3.78 0.81 0.49", "O 150 (In3Zn) 3.98 0.20 0.00", "In 19 (5 O) 3.99 0.01 -0.20"]}, "initial-state_shifts_in_r²SCAN_of_the_cell's_95_O_other_than_a_hydroxyl's": {"mean_change_from_the_perfect_film_of_the_11_within_4_Å_eV": 0.01, "greatest_eV": {"here": 0.81, "at_the_same_sites_in_the_perfect_film": 0.72}, "number_over_+0.8_eV": {"here": 1, "at_the_same_sites_in_the_perfect_film": 0}}, "rough_addition_to_the_shifts_beside_the_defect_if_it_were_alone,_with_no_background_or_free_carriers,_as_a_point_charge_in_the_film's_calculated_static_permittivity_eV": -0.18, "mean_seconds_for_one_hole_on_16_vCPUs,_with_the_last_two_starting_from_r²SCAN's_orbitals": {"the start in PBEsol": 189, "r²SCAN": 368, "LAK": 428, "HSE06": 2049}, "run_times": ["r²SCAN ground state, with core levels and field gradients, in VASP, 2 runs (168 to 169 atoms): 654 to 731 s each on 16 vCPUs (AMD EPYC).", "single points with a core hole in r²SCAN, then LAK, then HSE06, in VASP, 3 runs (169 atoms): 2,358 to 4,112 s each on 16 vCPUs (AMD EPYC, Intel Xeon).", "LAK ground state, with core levels and field gradients, in VASP (169 atoms): 656 s on 16 vCPUs (Intel Xeon).", "HSE06 ground state, with core levels and field gradients, in VASP (169 atoms): 2,025 s on 16 vCPUs (Intel Xeon)."]}